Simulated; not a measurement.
{"formula": "V2Fe4Al3", "space_group": "P-3m1", "property": "Bader charges", "method": {"name": "r²SCAN, with Bader's analysis of the density", "program": "our DFT code", "known_error": "In our tests on over 100 crystals, our DFT code's and VASP's mean charges of an element differed by 0.01 e in the median, and by about 0.3 e at most, in perchlorates, where our DFT code's match a calculation with all the electrons."}, "notes": ["Sites are numbered by element in the order of the structure's list, and are given only where an element's atoms differ by 0.05 e or more.", "A Bader charge is not an oxidation state: in a salt it's usually smaller, and in an alloy it also counts how the atoms share the space.", "Our own script averages the atoms' charges, and gives any maximum of the density on a bond between two like atoms of a non-metal or metalloid to those atoms.", "Electrons between the atoms, as in an electride, count as an atom's unless the density has a maximum there.", "The remaining notes are on the crystal's structure and ground state.", "r²SCAN puts the magnetic metals Cr, Fe and Co too low in energy beside many of their compounds, so one that has been made can seem unstable, most of all where that element is among its competing phases.", "r²SCAN can give a metal moments that are too large, or that the real one lacks, and can choose the wrong order."], "caution": "The crystal's structure or ground state is in some doubt; see the notes after the results.", "structure": {"cell": {"a": 4.114, "c": 7.59}, "sites": [["V", "2d", "1/3", "2/3", 0.2112], ["Fe", "2c", 0, 0, 0.339], ["Fe", "2d", "1/3", "2/3", 0.8932], ["Al", "1a", 0, 0, 0], ["Al", "2d", "1/3", "2/3", 0.5707]], "relaxed_in": "r²SCAN", "starting_structure": "a calculated one from the Alexandria database"}, "values": {"mean_charges_e": {"V": 0.8, "Fe": -1.3, "Al": 1.2}, "charges_of_unlike_sites_e": {"Al1": 1.56, "Al2": 1.03}, "mean_basin_volumes_Å3": {"V": 10.6, "Fe": 16.2, "Al": 8.4}}, "ground_state": {"method": "r²SCAN", "program": "our DFT code", "energy_above_hull_meV_per_atom": 35, "magnetic_order": "antiferromagnetic"}, "notes_on_the_results": {"notes": ["The remaining notes are on the crystal's structure and ground state.", "In its magnetic order, a distortion strains the crystal by up to 1.0% and shifts atoms by up to 0.01 Å, which is averaged out in the structure that is given."]}, "run_times": {"this_property": ["Our DFT code, r²SCAN single point with Bader charges (18 atoms, 384 k-points, spin-polarised): 41 s on 16 vCPUs (AMD EPYC)."]}}